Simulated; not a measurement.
{"formula": "Ta2C", "space_group": "P-3m1", "property": "shifts of the vibrations at Γ with pressure", "method": {"name": "harmonic modes at Γ, from force constants by perturbation theory in r²SCAN, in cells with 2% less and more volume, with the shape and atoms relaxed", "program": "The DFT code, with our own scripts for the modes and their slopes", "known_error": "In our only test on a metal, Sb, the slope was nearly twice the measured one, while in 14 insulators without moments, half of 62 measured slopes, all under 10 cm⁻¹ per GPa, were met within 0.4."}, "notes": ["A Grüneisen parameter is −d ln ν/d ln V, and a slope is that times the frequency over the bulk modulus, both at zero pressure and 0 K.", "In our tests, two codes' Grüneisen parameters differed by up to 0.15 for lines above 170 cm⁻¹, and mostly by up to 0.4 for those from 90 to 150, and none under 90 was compared. For a line near 90 cm⁻¹ that pressure softens fast, they were −5.9 and −4.4.", "The k-points can move a metal's low modes far: in our tests a denser mesh raised one by half in one metal, and made a large imaginary one real in another.", "The values leave out spin–orbit coupling."], "caution": "Some of these results are doubtful; see the notes after them.", "values": {"highest_mode_slope_cm-1_per_GPa": 3.0, "highest_mode_gruneisen_parameter": 1.25, "least_gruneisen_parameter_of_modes_from_50_cm-1": 1.25, "modes": [{"frequency_cm-1": 123, "symmetry": "Eg", "allowed_in": "Raman", "gruneisen_parameter": 1.9, "slope_cm-1_per_GPa": 0.9, "kinetic_energy_and_motion": "Ta 100%"}, {"frequency_cm-1": 217, "symmetry": "A1g", "allowed_in": "Raman", "gruneisen_parameter": 1.45, "slope_cm-1_per_GPa": 1.1, "kinetic_energy_and_motion": "Ta 100%"}, {"frequency_cm-1": 632, "symmetry": "A2u", "allowed_in": "infrared", "gruneisen_parameter": 1.42, "slope_cm-1_per_GPa": 3.3, "kinetic_energy_and_motion": "C 97%; stretches Ta–C"}, {"frequency_cm-1": 653, "symmetry": "Eu", "allowed_in": "infrared", "gruneisen_parameter": 1.25, "slope_cm-1_per_GPa": 3.0, "kinetic_energy_and_motion": "C 97%; stretches Ta–C"}], "bulk_modulus_GPa": 273, "percent_change_of_axes_for_1_percent_of_volume": {"a": 0.34, "c": 0.33}}, "structure": {"cell": {"a": 3.11, "c": 4.943}, "sites": [["Ta", "2d", "1/3", "2/3", 0.2534], ["C", "1a", 0, 0, 0]], "relaxed_in": "r²SCAN", "starting_structure": "a measured one from the Crystallography Open Database"}, "ground_state": {"method": "r²SCAN", "program": "dft", "energy_above_hull_meV_per_atom": 0, "magnetic_order": "none"}, "notes_on_the_results": {"notes": ["If it's really a metal, free electrons largely hide the infrared lines.", "A separate calculation of its harmonic spectrum, by frozen waves, found no imaginary mode at its own wavevectors.", "The remaining notes are on the crystal's structure and ground state.", "Learned potentials relaxed some other structures of this formula and put them higher, and DFT didn't calculate them, so one may still be lower."]}, "run_times": {"this_property": ["r²SCAN relaxation in a fixed cell, 5 runs (3 atoms, 6,174 k-points): from 7 s to 16 s (both of those: 3 steps) on 16 vCPUs, summing to 51 s.", "r²SCAN DFPT Γ-point phonons with their ground state, 3 runs (3 atoms, 5,616 k-points): 48 to 96 s each on 16 vCPUs, summing to 3.2 min.", "Together these used 66 vCPU-minutes."]}}